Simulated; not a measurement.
{"formula": "C18H14BrNO", "space_group": "P2_1", "property": "electric field gradients and quadrupole couplings", "method": {"name": "r²SCAN+rVV10", "program": "dft", "known_error": "In our tests on 74 crystals, 83 quadrupole couplings of various elements lay typically 10% from the measured ones, and within 25% four times in five, though small ones can be far off."}, "notes": ["The gradients are for atoms at rest. Vzz is the tensor's principal value of largest size. A coupling is the size of eQVzz/h, for the isotope's tabulated quadrupole moment Q (Stone, IAEA, INDC(NDS)-0833, 2021). A site's number counts its element's sites in the structure's order.", "Our tests had no ²H, and no ¹⁴N in a molecule. Where water or a CH₃, NH₃ or NH₄ group turns, a measured coupling is an average, and can be far smaller."], "caution": "The crystal's structure or ground state is in some doubt; see the notes after the results.", "values": {"sites": {"C1": {"Vzz_1e21_V_per_m2": -1.92, "asymmetry": 0.37}, "C2": {"Vzz_1e21_V_per_m2": 2.95, "asymmetry": 0.28}, "C3": {"Vzz_1e21_V_per_m2": -3.34, "asymmetry": 0.67}, "C4": {"Vzz_1e21_V_per_m2": 2.44, "asymmetry": 0.26}, "C5": {"Vzz_1e21_V_per_m2": 2.65, "asymmetry": 0.22}, "C6": {"Vzz_1e21_V_per_m2": 3.2, "asymmetry": 0.3}, "C7": {"Vzz_1e21_V_per_m2": 2.39, "asymmetry": 0.1}, "C8": {"Vzz_1e21_V_per_m2": 3.33, "asymmetry": 0.31}, "C9": {"Vzz_1e21_V_per_m2": 2.54, "asymmetry": 0.37}, "C10": {"Vzz_1e21_V_per_m2": 2.42, "asymmetry": 0.22}, "C11": {"Vzz_1e21_V_per_m2": 2.65, "asymmetry": 0.1}, "C12": {"Vzz_1e21_V_per_m2": 3.01, "asymmetry": 0.15}, "C13": {"Vzz_1e21_V_per_m2": 3.06, "asymmetry": 0.2}, "C14": {"Vzz_1e21_V_per_m2": 2.79, "asymmetry": 0.18}, "C15": {"Vzz_1e21_V_per_m2": 0.79, "asymmetry": 0.36}, "C16": {"Vzz_1e21_V_per_m2": 1.0, "asymmetry": 0.14}, "C17": {"Vzz_1e21_V_per_m2": -3.41, "asymmetry": 0.55}, "C18": {"Vzz_1e21_V_per_m2": 2.62, "asymmetry": 0.22}, "H1": {"Vzz_1e21_V_per_m2": 2.84, "asymmetry": 0.07, "isotope": "2H", "quadrupole_coupling_size_MHz": 0.196, "highest_NQR_line_MHz": 0.15}, "H2": {"Vzz_1e21_V_per_m2": 2.87, "asymmetry": 0.06, "isotope": "2H", "quadrupole_coupling_size_MHz": 0.199, "highest_NQR_line_MHz": 0.152}, "H3": {"Vzz_1e21_V_per_m2": 2.9, "asymmetry": 0.08, "isotope": "2H", "quadrupole_coupling_size_MHz": 0.2, "highest_NQR_line_MHz": 0.154}, "H4": {"Vzz_1e21_V_per_m2": 2.89, "asymmetry": 0.07, "isotope": "2H", "quadrupole_coupling_size_MHz": 0.2, "highest_NQR_line_MHz": 0.153}, "H5": {"Vzz_1e21_V_per_m2": 2.84, "asymmetry": 0.07, "isotope": "2H", "quadrupole_coupling_size_MHz": 0.196, "highest_NQR_line_MHz": 0.15}, "H6": {"Vzz_1e21_V_per_m2": 2.71, "asymmetry": 0.08, "isotope": "2H", "quadrupole_coupling_size_MHz": 0.187, "highest_NQR_line_MHz": 0.144}, "H7": {"Vzz_1e21_V_per_m2": 1.87, "asymmetry": 0.27, "isotope": "2H", "quadrupole_coupling_size_MHz": 0.129, "highest_NQR_line_MHz": 0.106}, "H8": {"Vzz_1e21_V_per_m2": 2.8, "asymmetry": 0.04, "isotope": "2H", "quadrupole_coupling_size_MHz": 0.194, "highest_NQR_line_MHz": 0.147}, "H9": {"Vzz_1e21_V_per_m2": 2.81, "asymmetry": 0.08, "isotope": "2H", "quadrupole_coupling_size_MHz": 0.194, "highest_NQR_line_MHz": 0.149}, "H10": {"Vzz_1e21_V_per_m2": 2.85, "asymmetry": 0.08, "isotope": "2H", "quadrupole_coupling_size_MHz": 0.197, "highest_NQR_line_MHz": 0.151}, "H11": {"Vzz_1e21_V_per_m2": 2.83, "asymmetry": 0.04, "isotope": "2H", "quadrupole_coupling_size_MHz": 0.196, "highest_NQR_line_MHz": 0.149}, "H12": {"Vzz_1e21_V_per_m2": 2.84, "asymmetry": 0.06, "isotope": "2H", "quadrupole_coupling_size_MHz": 0.196, "highest_NQR_line_MHz": 0.15}, "H13": {"Vzz_1e21_V_per_m2": 2.89, "asymmetry": 0.08, "isotope": "2H", "quadrupole_coupling_size_MHz": 0.2, "highest_NQR_line_MHz": 0.154}, "H14": {"Vzz_1e21_V_per_m2": 2.75, "asymmetry": 0.03, "isotope": "2H", "quadrupole_coupling_size_MHz": 0.19, "highest_NQR_line_MHz": 0.144}, "O": {"Vzz_1e21_V_per_m2": 12.6, "asymmetry": 0.21, "isotope": "17O", "quadrupole_coupling_size_MHz": 7.83, "highest_NQR_line_MHz": 2.33}, "N": {"Vzz_1e21_V_per_m2": -7.69, "asymmetry": 0.14, "isotope": "14N", "quadrupole_coupling_size_MHz": 3.8, "highest_NQR_line_MHz": 2.98}, "Br": {"Vzz_1e21_V_per_m2": 74.1, "asymmetry": 0.15, "Vzz_axis": "towards a neighbouring C", "isotope": "79Br", "quadrupole_coupling_size_MHz": 553, "highest_NQR_line_MHz": 278}}}, "structure": {"cell": {"a": 6.067, "b": 8.544, "c": 13.38, "beta": 98.04}, "sites": [["C", "2a", 0.0154, 0, 0.207], ["C", "2a", 0.0874, 0.2553, 0.4617], ["C", "2a", 0.111, 0.008, 0.1174], ["C", "2a", 0.1177, 0.8988, 0.282], ["C", "2a", 0.1502, 0.1566, 0.5418], ["C", "2a", 0.1501, 0.3693, 0.2991], ["C", "2a", 0.2175, 0.2696, 0.3826], ["C", "2a", 0.2774, 0.5852, 0.7073], ["C", "2a", 0.2701, 0.3808, 0.2205], ["C", "2a", 0.2956, 0.9204, 0.1024], ["C", "2a", 0.2997, 0.8088, 0.267], ["C", "2a", 0.3489, 0.0708, 0.5457], ["C", "2a", 0.3918, 0.8175, 0.1771], ["C", "2a", 0.4156, 0.179, 0.3845], ["C", "2a", 0.4123, 0.2201, 0.8405], ["C", "2a", 0.4623, 0.6867, 0.7], ["C", "2a", 0.4638, 0.2892, 0.2193], ["C", "2a", 0.4787, 0.0822, 0.4694], ["H", "2a", 0.065, 0.8231, 0.5424], ["H", "2a", -0.0037, 0.4348, 0.2973], ["H", "2a", 0.0574, 0.8942, 0.3544], ["H", "2a", 0.0474, 0.1453, 0.6015], ["H", "2a", 0.2164, 0.4548, 0.1559], ["H", "2a", 0.2356, 0.4981, 0.6481], ["H", "2a", 0.3012, 0.7231, 0.8497], ["H", "2a", 0.304, 0.2836, 0.8849], ["H", "2a", 0.3647, 0.9311, 0.0323], ["H", "2a", 0.3754, 0.7329, 0.3272], ["H", "2a", 0.3146, 0.1842, 0.7694], ["H", "2a", 0.4017, -0.0056, 0.6094], ["H", "2a", 0.3701, 0.5134, 0.5245], ["H", "2a", 0.4652, 0.1137, 0.8827], ["O", "2a", 0.4318, 0.8006, 0.861], ["N", "2a", 0.1665, 0.5944, 0.7832], ["Br", "2a", 0.0167, 0.6438, 0.9869]], "relaxed_in": "r²SCAN+rVV10", "starting_structure": "a measured one from the Crystallography Open Database"}, "ground_state": {"method": "r²SCAN+rVV10", "program": "dft", "energy_above_hull_meV_per_atom": 215, "magnetic_order": "none"}, "notes_on_the_results": {"notes": ["Among the atoms of Br, Vzz lies along 2 different directions.", "By Löwdin's projections, Br's p orbital along the axis of Vzz holds 1.20 electrons, and the two across it 1.93 each on average. These counts move charge from anions to cations, so they compare only between sites with like neighbours, and to about 0.03 electron. In our tests such counts followed large changes of a gradient, but not always those of about 10%.", "The remaining notes are on the crystal's structure and ground state.", "Its volume ends 6% smaller than in the measured structure from which it began. The calculation leaves out thermal and zero-point expansion.", "In our tests on crystals of molecules, so narrow a gap in r²SCAN+rVV10 was typically 25 to 40% narrower than HSE06's, which may itself be too narrow."]}, "run_times": {"this_property": ["r²SCAN+rVV10 single point with electric field gradients (70 atoms, 60 k-points): 75 s on 16 vCPUs (Intel Xeon).", "r²SCAN+rVV10 single point (70 atoms, 60 k-points): 35 s on 16 vCPUs (AMD EPYC).", "Together these used 29 vCPU-minutes."]}}